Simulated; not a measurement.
{"formula": "SrCe(PO4)2", "space_group": "C2/m", "property": "effective masses", "method": {"name": "r²SCAN without spin–orbit coupling or phonons, as the bare bands' conductivity masses, averaged over each edge's carriers at 300 K", "program": "The DFT code and BoltzTraP2 26.3.1"}, "notes": ["A carrier's mass is the harmonic mean over directions.", "The distance to the next band is the least at one k-point, among the states within 0.1 eV of the edge.", "Values are capped at 50 mₑ. A heavier mass is only rough, and the interpolation's noise can make it far too light.", "Coordinates of k are in the reciprocal axes of the conventional cell.", "The remaining notes are on the crystal's structure and ground state.", "The gap in r²SCAN is typically 20 to 30% too narrow, by our tests."], "caution": "Some of these results are doubtful; see the notes after them.", "values": {"electron_mass_mₑ": "over 50", "electron_masses_by_direction_mₑ": {"along a": "over 50", "along b": "over 50", "normal to the ab plane": "over 50"}, "electron_density_of_states_mass_mₑ": "over 50", "conduction_bottom_at": "Γ", "distance_to_the_next_conduction_band_eV": 0.11, "hole_mass_mₑ": 4.3, "hole_masses_by_direction_mₑ": {"along b": 1.8, "at 20° from [10−1]": 9.5, "at 21° from [101]": 23}, "hole_density_of_states_mass_mₑ": 6.7, "effective_density_of_valence_states_at_300_K_per_cm3": 4.3e+20, "valence_top_at": "zone-boundary point k = (0, 0, 0.5)", "distance_to_the_next_valence_band_eV": 0.19}, "structure": {"cell": {"a": 8.17, "b": 5.416, "c": 7.923, "beta": 91.92}, "sites": [["Sr", "2a", 0, 0, 0], ["Ce", "2c", 0, 0, 0.5], ["P", "4i", 0.3762, 0, 0.7397], ["O", "4i", 0.2618, 0, 0.5792], ["O", "4i", 0.2933, 0, 0.9061], ["O", "8j", 0.016, 0.2649, 0.2755]], "relaxed_in": "r²SCAN", "starting_structure": "a calculated one, made by putting other elements into a structure from the Materials Project or the Crystallography Open Database and relaxing it with the learned potential PET-OMat"}, "ground_state": {"method": "r²SCAN", "program": "dft", "energy_above_hull_meV_per_atom": 54, "magnetic_order": "none"}, "notes_on_the_results": {"notes": ["The conduction band comes within 0.02 eV of its bottom at the zone-boundary point k = (0, 0, 0.5) too.", "Electrons, whose edge lies at Γ: 1700 mₑ along a, 2000 along b and over 100000 normal to the ab plane, with a harmonic mean of 2800. Their band comes within 0.02 eV of that edge at the zone-boundary point k = (0, 0, 0.5), where the gap counts as direct. Their density-of-states mass, with all bands and valleys, is 51 mₑ. At the edge's own wavevector, the next band lies 0.17 eV higher. Among the states within 0.1 eV of the edge, that vertical distance falls to about 0.11 eV.", "With spin–orbit coupling the conduction bottom is at the zone-boundary point k = (0.5, 0.5, −0.5), so the electrons' masses may differ from these.", "The gap of these bands, 1.60 eV, is well under HSE06's with spin–orbit coupling, 3.02, so their edges may be other states than the real ones, or have other shapes.", "The conduction band may be cerium's 4f, which r²SCAN misplaces.", "The remaining notes are on the crystal's structure and ground state.", "The crystal lies 54 meV per atom above another structure of this formula, one built by analogy with a form of SrNpP₂O₈, in space group Cmce."], "on_the_method": {"known_error": "We have no test on bands as narrow as its electrons' and holes', whose masses depend strongly on the functional, and whose real carriers often hop as small polarons."}}, "run_times": {"this_property": ["r²SCAN single point with band energies (12 atoms, 48 k-points, bands at 95 k-points): 30 s on 4 vCPUs (Intel Xeon).", "r²SCAN single point with band energies, 3 runs (12 atoms, 48 k-points): from 8 s (bands at 265 k-points) to 11 s (bands at 320 k-points) on 16 vCPUs (Intel Xeon), summing to 29 s.", "BoltzTraP2, band interpolation and Boltzmann transport (12 atoms, 10 bands, 332 irreducible k-points): 9 s on 4 vCPUs (AMD EPYC).", "Together these used 10 vCPU-minutes."]}}